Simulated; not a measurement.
{"formula": "LaPtGe", "space_group": "Imm2", "property": "orbital make-up of the electronic states", "method": {"name": "r²SCAN, with Löwdin's projections of the states", "program": "our DFT code", "known_error": "In our tests on 61 crystals, our DFT code and VASP agreed within 0.05 eV on a centre and 1 point on a share nine times in ten, but another choice of orbitals often changes a share by 10 to 60% of itself, and typically moves a centre by 0.1 eV, or by 0.3 for an early metal's d and 0.7 for a metal's p."}, "notes": ["Our DFT code projects the states on free atoms' orbitals, made orthogonal by Löwdin's method, and our own script averages over energy, so counts and shares are approximate.", "A shell's centre is the mean energy of the middle 80% of its filled states, over all its element's atoms, and its marks are the means around their 10% and 90% points. Its count includes its share of the bonds, so a formally empty shell has one too.", "Energies are from the Fermi level, and states are counted down to −12 eV, or −17 for La 5d, Ge 4s and Ge 4p. A shell may have gaps between its marks, so its centre is a mean and needn't be a level. Weight in a distant band can pull a mark far out, and the centre too.", "Densities of states are of both spins, and are converged to about 5%, except beside narrow peaks and in dips. Those at the Fermi level are averaged over about 0.1 eV, so beside a steep edge they take in its tail.", "The rest of the states lies in shells that aren't named, such as most elements' outer s, or in no orbital, as between the atoms. Most metals' empty p shells aren't projected on, so their neighbours' counts and shares take in part of that weight.", "The d shell of La is wide enough to take in part of the neighbours' states, so its weight in the filled states and at the Fermi level can be too high.", "The f shell of La is empty in the free atom, so its count is mixed in from other states, and its weight in the filled states and at the Fermi level depends much on the projection.", "These states are calculated without spin–orbit coupling, which would split Pt 5d."], "caution": "The crystal's structure or ground state is in some doubt; see the notes after the results.", "structure": {"cell": {"a": 4.522, "b": 7.508, "c": 7.692}, "sites": [["La", "2a", 0, 0, 0], ["La", "2b", 0, 0.5, 0.073], ["Pt", "4d", 0, 0.2187, 0.3663], ["Ge", "4d", 0, 0.3069, 0.7015]], "relaxed_in": "r²SCAN", "starting_structure": "a calculated one from the Alexandria database"}, "values": {"filled_shells": {"La 5d": {"electrons_per_atom": 2.1, "centre_eV": -3.06, "lower_mark_eV": -7.5, "upper_mark_eV": -0.6}, "La 4f": {"electrons_per_atom": 0.2, "centre_eV": -2.19, "lower_mark_eV": -4.9, "upper_mark_eV": -0.4}, "Pt 5d": {"electrons_per_atom": 8.9, "centre_eV": -3.51, "lower_mark_eV": -4.7, "upper_mark_eV": -2.1}, "Ge 4s": {"electrons_per_atom": 1.4, "centre_eV": -8.82, "lower_mark_eV": -10.0, "upper_mark_eV": -3.6}, "Ge 4p": {"electrons_per_atom": 2.8, "centre_eV": -3.07, "lower_mark_eV": -5.3, "upper_mark_eV": -0.9}}, "states_at_the_fermi_level_per_eV_per_atom": 0.37, "mean_states_per_eV_per_atom_in_ranges_from_the_fermi_level": {"−1.5 to 0 eV": 0.49, "−0.3 to 0 eV": 0.24, "0 to 0.3 eV": 0.67, "0 to 1.5 eV": 0.58}, "shares_at_the_fermi_level_percent": {"La 5d": 49, "Ge 4p": 20, "Pt 5d": 10, "La 4f": 6, "Ge 4s": 2, "the rest": 13}, "states_at_the_fermi_level_per_eV_per_atom_of_its_element": {"La 5d": 0.55, "La 4f": 0.071, "Pt 5d": 0.11, "Ge 4s": 0.027, "Ge 4p": 0.22}}, "ground_state": {"method": "r²SCAN", "program": "our DFT code", "energy_above_hull_meV_per_atom": 24, "magnetic_order": "none"}, "notes_on_the_results": {"notes": ["Within 1.5 eV of the Fermi level the density of states, per eV and atom and averaged over about 0.1 eV, is highest (0.93) at −1.45 eV. It stays above half of that from −1.78 to −0.78 eV, which reaches beyond those 1.5 eV. Within 1.5 eV of the Fermi level it is lowest (0.19) at +0.55 eV.", "The remaining notes are on the crystal's structure and ground state.", "The crystal lies 24 meV per atom above another structure of this formula, one from the Materials Project in space group I4_1md."]}, "run_times": {"this_property": ["Our DFT code, r²SCAN single point with density of states (6 atoms, 9×9×9 k-mesh, 17×17×17 k-mesh for the density of states): 54 s on 16 vCPUs (AMD EPYC)."]}}